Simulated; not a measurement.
{"film": "amorphous In–Ge oxide (In:Ge = 5:1)", "defect": "an oxygen vacancy", "series": "Oxygen vacancies in amorphous In–Ge oxide (In:Ge = 5:1), from site to site", "method": "Plane-wave PAW DFT in our DFT code, at the one k-point (¼, ¼, ¼) and at the film's own fixed lattice. r²SCAN found the structures, with the middle of a smooth cutoff at 330 eV in the searches and then at 540 eV. HSE06, DD-PBE0 and HISS are single points at those structures, at 510 eV. DD-PBE0 has 1/ε∞ = 0.26 of exact exchange, by the film's calculated ε∞, and HISS is a double range-separated hybrid. An even number of electrons was relaxed without spin, and then tested for a lower magnetic state in r²SCAN, but in the hybrids only at saddles with a narrow gap. \"HSE06, relaxed\" is no single point, but has each structure converged again in HSE06. At each charge DFT relaxed starting structures about the site, and for a full shell that stayed there a learned potential proposed more. The lowest form at the site was taken, which needn't be the lowest in the cell. Where hops were searched, it then settled, step by step, into any lower minimum that it reaches with its electrons kept, either over less than 0.2 eV or, if that minimum is no hop away, by a way no higher than its lowest hop. Values are for the settled form unless they say otherwise. A vacancy lies at that O site of the perfect film which is left over when all O are matched to those by the least movement, so it can move while trapped electrons stay on some of the same metals. An ionised one often settles at another site, and its main level then includes that move. Annealing, which wasn't done, would let an ionised one find lower sites and the glass close up further about it, and so raise its levels. Where no other start held two electrons, some moved metals or an O by 1 to 3 Å to make room for them, and how fast such a form arises is unknown. A formation energy has the Fermi level at the conduction edge, counts O from ½O₂ and H from ½H₂ at rest, and has Kumagai and Oba's correction for a charge's images. A level (q/q′) is the Fermi level at which those charges tie. Levels are counted from the same method's conduction edge in the perfect cell, with its atoms at rest, so a negative one is in the gap and a positive one in the band. That edge is at Γ, from a 2×2×2 mesh. Electrons that spread over more than a quarter of the atoms are the band's, and give no value. Atoms' shares and charges, lengths and harmonic wavenumbers are r²SCAN's. A free energy adds the ideal gas and three modes for each atom that comes or goes, and no other change in the film's vibrations or edges. To see whether the glass itself had relaxed, each full shell's form was undone, with any missing O put back in the best of up to 25 holes. A form one hop away wasn't, and may include such a gain. It's the end of one of the lowest few hops, and others may end lower. A metal counts as bonded to O and to H within 2.65 and 2.45 Å for In and 2.35 and 2.1 Å for Ge. A bond to O is broken or made if it passes that by 0.15 Å on both sides. Coordinates are in Å from the O, the vacant site, the H or the middle of two H.", "film's_making": "The film is modelled by 6 cubic and periodic cells of 155 atoms, with no surface and no hydrogen of their own. They're fully oxidised (In at +3, Ge at +4), so no cation dopes them, and they have no carriers. A learned potential cooled each from a melt, at 30 K/ps from 1,900 to 700 K, at no pressure. Its cations began mixed at random, and cells so small can't show whether they would separate. 1 more of this film's cells was dropped for beginning to crystallise. r²SCAN relaxed the cells to zero pressure, though a cube keeps a shear stress, mostly of 1 to 2 GPa, and aged them: it put a vacancy (neutral, and +2) or a proton at each O, or a hydride beside each metal atom, relaxed, undid that and relaxed again, and kept forms that were over 0.04 eV lower with no O–O or metal–metal bond. A wider search can still find lower ones. A sputtered or ALD film isn't made so, and its structure may differ.", "known_errors": "A random sample of defects was repeated, across some tens of amorphous oxides of In or Sn with various other cations. At the same structures, 34 r²SCAN levels differed in VASP by 0.03 eV, and 70 formation energies by 0.05 (root mean squares; 2 and 4% of the gap). From each method's conduction edge, 136 levels lay on average 0.53 eV higher in r²SCAN than in the RPA with G₀W₀'s edge, and 0.38 higher in HSE06 (20 and 14% of G₀W₀'s gap). DD-PBE0's and HISS's differed from the RPA's by 2 and 4% of it (root mean squares), though their gaps are 19 and 23% wider. None of those was a one-electron level, or that of a hydroxyl's own search. The following tests are of the same methods in amorphous In–Ga–Zn oxides, and not in this film. At 34 sites r²SCAN's search was repeated with twice the effort and another seed. Of their 60 forms, 49 kept their energy within 0.05 eV. Seven came out lower, by up to 0.4 eV (about 30% of r²SCAN's gap), and four higher, by up to 0.75. Forms in five compositions were relaxed again in cells eight times as large, in r²SCAN at the lower cutoff and with no new search. Some bare vacancies then gave their electrons to the band, and fell by 0.4 to 1.5 eV (30% of r²SCAN's gap or more), so the small cell can hold forms that a film wouldn't. They were all three neutral ones whose filled level lay within 0.3 eV of the conduction edge, three of 13 from there to 0.7, and seven of nine at +1 within 0.6, but none of 13 deeper forms. With electrons kept at the defect, 39 levels moved by 0.05 eV (root mean square; 4% of that gap), and 81 formation energies by 0.06, but 20 others, in which more than five atoms move over 0.5 Å, by 0.18 (15%). Where the ionised vacancy barely stays at its site, how far it settles depends on the search. ", "lab_check": "Nothing that this method gives for defects in this film has been checked against measurements. Against six measured amorphous oxides with Sn or Mg, HSE06's gaps were on average 31% too narrow, and HISS's and DD-PBE0's 12 and 15% off (root mean squares). What follows is of the same method in oxides of In, Ga and Zn alone. We found no measured thermodynamic level or formation energy of this defect in an amorphous film, so those and their trends with composition are unchecked. In crystalline ZnO, each method makes the vacancy deep, with no stable +1 charge, as is observed. Its filled level's depth there was 32% (1.0 eV) less than its absorption peak's energy in HSE06, which misses our bar of 0.8 eV, and 9 to 11% less in DD-PBE0 and HISS. With no bar set, 53 neutral vacancies' filled levels in amorphous InGaZnO₄ were compared with the mean optical depths of states in two sorts of transistor, which were put down to vacancies only by comparison with DFT. On average HSE06's were 17 and 31% too shallow, DD-PBE0's 36 and 13% too deep, and HISS's within 15%. HSE06's gap of amorphous InGaZnO₄ is 21% under measured ones, and DD-PBE0's and HISS's are 8 to 9% over.", "cell": {"atoms": "In50 Ge10 O95", "side_Å": 12.81, "film's_density_g/cm³": 6.45}, "site": "cell 3, site 89 (In3), an O that was chosen at random, apart from its cell's others", "that_O_in_the_perfect_film": {"its_metals_(and_how_many_O_each_has)": "In at 2.09 Å (5 O), In at 2.10 Å (5 O), In at 2.21 Å (6 O)", "Bader_charge_e": -1.28, "electron's_potential_energy_over_the_mean_at_O_eV": 0.2, "atoms_within_3.5_Å_xyz": "O 0.00 0.00 0.00; In 0.78 1.92 0.30; In 1.22 -1.32 -1.08; In -1.74 -0.89 1.03; O 2.11 -1.93 0.80; O -0.29 -1.69 -2.52; O 1.40 1.87 -2.02; O -3.00 0.76 0.52; O -0.89 2.99 -0.46; O 0.40 2.07 2.41; In -2.03 -0.67 -2.40; O -2.63 -1.78 -0.68; O -0.82 -2.63 1.75; O -2.06 1.43 -2.12; Ge -2.50 2.28 -0.23; O -1.41 -0.35 3.10"}, "cell's_gap_eV": {"r²SCAN": 1.35, "HSE06": 2.29, "DD-PBE0": 3.08, "HISS": 3.17, "HSE06, relaxed": 2.35}, "calculated_static_permittivity_in_the_correction": 15.0, "charges": [{"charge": "+2", "starting_structures": "29, of which 3 went to another place or bonding", "has_settled_at_another_O_site": {"its_metals_(and_how_many_O_each_has)": "In at 2.17 Å (6 O), In at 2.19 Å (6 O), In at 2.35 Å (5 O), In at 2.40 Å (5 O)", "Bader_charge_e": -1.3, "electron's_potential_energy_over_the_mean_at_O_eV": 0.27}, "from_the_chosen_site_Å": 3.09, "film's_change": {"furthest_move": "O by 3.00 Å", "move_over_0.5_Å": "1 O", "bonds_broken": "3 In–O", "bonds_made": "3 In–O"}, "atoms_within_3.5_Å_xyz": "O -0.51 2.35 -0.36; In 1.57 1.82 0.56; In -2.18 1.05 -0.67; O 1.92 1.15 -1.28; In 1.47 -0.72 -2.02; In -0.77 0.06 2.58; O 0.71 -2.53 -0.97; O 0.51 1.66 2.30; O -2.34 1.03 1.55; O -1.37 -1.81 1.96; In -0.19 -3.23 0.94; O -3.45 -0.53 -0.23", "formation_energy_eV": {"r²SCAN": 3.16, "HSE06": 3.19, "DD-PBE0": 3.9, "HISS": 4.15, "HSE06, relaxed": 3.31}, "of_which_the_images'_correction_in_r²SCAN_eV": 0.4, "a_lower_form_one_hop_away": {"hop": "the vacancy moves", "barrier_in_r²SCAN_eV": 0.29, "formation_energy_eV": {"r²SCAN": 2.46, "HSE06": 2.67, "DD-PBE0": 3.39, "HISS": 3.85, "HSE06, relaxed": 2.79}}, "formation_energy_at_the_chosen_site,_before_it_settles_eV": {"r²SCAN": 3.23, "HSE06": 3.33, "DD-PBE0": 4.05, "HISS": 4.4, "HSE06, relaxed": 3.44}}, {"charge": "+1", "starting_structures": "3, of which 1 gave electrons to the conduction band", "trapped_electrons": {"of_the_highest_filled_level": "In with 4 O has 21% (and gains 0.37 e), In with 5 O has 13% (and gains 0.22 e)", "closest_of_those_metals": "In–In at 3.16 Å, against 3.55 in the perfect film"}, "film's_change": {"furthest_move": "In by 0.76 Å", "move_over_0.5_Å": "1 In", "bonds_broken": "1 In–O", "bonds_made": "1 In–O"}, "trapped_electrons'_Kohn–Sham_level_eV": {"r²SCAN": -0.45, "HSE06": -0.91, "DD-PBE0": -1.63, "HISS": -1.43, "HSE06, relaxed": -1.03}, "formation_energy_eV": {"r²SCAN": 3.62, "HSE06": 3.63, "DD-PBE0": 4.01, "HISS": 4.42, "HSE06, relaxed": 3.68}, "of_which_the_images'_correction_in_r²SCAN_eV": 0.09}, {"charge": "0", "starting_structures": "30, of which 1 gave electrons to the conduction band", "trapped_electrons": {"of_the_highest_filled_level": "In with 3 O has 19% (and gains 0.61 e), In with 5 O has 16% (and gains 0.52 e)", "closest_of_those_metals": "In–In at 2.84 Å, against 3.55 in the perfect film"}, "film's_change": {"furthest_move": "In by 0.91 Å", "move_over_0.5_Å": "1 In", "bonds_broken": "2 In–O"}, "atoms_within_3.5_Å_xyz": "In 1.39 -0.42 -1.23; In 0.85 1.85 0.39; In -2.06 -1.19 1.14; O -0.13 -1.49 -2.35; O 2.03 -1.83 0.63; O -2.90 0.67 0.56; O -0.81 2.89 -0.46; O -1.99 1.34 -2.10; O 0.36 2.01 2.46; Ge -2.42 2.18 -0.24; In -2.05 -0.80 -2.47; O 1.44 1.84 -2.36; O -0.83 -2.72 1.76; O -2.73 -1.84 -0.73; O -1.47 -0.44 3.10", "trapped_electrons'_Kohn–Sham_level_eV": {"r²SCAN": -0.78, "HSE06": -1.37, "DD-PBE0": -2.1, "HISS": -1.95, "HSE06, relaxed": -1.52}, "formation_energy_eV": {"r²SCAN": 3.29, "HSE06": 3.01, "DD-PBE0": 3.03, "HISS": 3.33, "HSE06, relaxed": 3.02}}], "level_(+2/0)_from_the_conduction_edge_eV": {"r²SCAN": 0.07, "HSE06": -0.09, "DD-PBE0": -0.43, "HISS": -0.41, "HSE06, relaxed": -0.15}, "that_level_with_the_lower_forms_one_hop_away_eV": {"r²SCAN": 0.42, "HSE06": 0.17, "DD-PBE0": -0.18, "HISS": -0.26, "HSE06, relaxed": 0.11}, "stable_charge_at_the_conduction_edge,_before_any_hop": {"r²SCAN": "+2", "HSE06": "0", "DD-PBE0": "0", "HISS": "0", "HSE06, relaxed": "0"}, "those_methods_agree_on_it": false, "levels_with_every_charge_at_the_chosen_site_eV": {"(+2/0)": {"r²SCAN": 0.03, "HSE06": -0.16, "DD-PBE0": -0.51, "HISS": -0.53, "HSE06, relaxed": -0.21}, "(+2/+1)": {"r²SCAN": 0.39, "HSE06": 0.3, "DD-PBE0": -0.04, "HISS": 0.02, "HSE06, relaxed": 0.24}, "(+1/0)": {"r²SCAN": -0.32, "HSE06": -0.62, "DD-PBE0": -0.98, "HISS": -1.09, "HSE06, relaxed": -0.66}}, "correlation_energy_U_there,_the_second_electron's_level_less_the_first's_eV": {"r²SCAN": -0.71, "HSE06": -0.92, "DD-PBE0": -0.94, "HISS": -1.1, "HSE06, relaxed": -0.9}, "notes": ["At charge +1, in r²SCAN, the highest filled level lies over the conduction edge or within 0.6 eV of it, so in a larger cell the band may take its electrons.", "In HSE06 and relaxed HSE06, the other charge is the stable one after that hop."], "note_on_the_runs": "A run of rough relaxations has up to four, with the time of all and the steps of the longest.", "run_times": ["rough r²SCAN relaxations of a search, in our DFT code, 24 runs (154 to 155 atoms): 96 to 1,121 s each on 4 vCPUs (AMD EPYC, Intel Xeon).", "relaxations with a learned potential, and not DFT, 2 runs (154 atoms): 6 to 7 s each on one shared H100.", "r²SCAN relaxation and single point, in our DFT code, 5 runs (154 to 155 atoms): 157 to 478 s each on 8 vCPUs (AMD EPYC, Intel Xeon).", "single points in HSE06, DD-PBE0, HISS, with the search for lower states, in our DFT code, 5 runs (154 to 155 atoms): 35 to 131 s each on one H100.", "HSE06 relaxation and single point, in our DFT code, 5 runs (154 to 155 atoms): 23 to 81 s each on one H100.", "the molecule O₂ in each method, in our DFT code (2 atoms): 46 s on one H200.", "r²SCAN force constants by finite differences, in our DFT code (155 atoms): 235 s on 8 vCPUs (AMD EPYC).", "single points in r²SCAN, HSE06, DD-PBE0, HISS, with the search for lower states, in our DFT code (155 atoms): 109 s on one H100.", "single points in HSE06, with the search for lower states, in our DFT code (155 atoms): 38 s on one H100."]}